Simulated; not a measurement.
{"formula": "KTlIrF6", "space_group": "P-31c", "property": "refractive index and optical absorption", "method": {"name": "r²SCAN by independent particles, moved to HSE06's gap, without excitons, local fields, phonons or spin–orbit coupling", "program": "dft", "known_error": "We have no test on magnets, and in our tests on 54 other crystals with direct gaps over 1.2 eV, it missed the refractive index measured below the gap by 3% on average."}, "notes": ["Spin–orbit coupling, which is left out, may change the gap and this spectrum.", "The onsets share the error of HSE06's gap. In our one test on a magnet of a 4d or 5d metal HSE06's gap was about 2 eV wider than the measured one, and in 44 magnetic insulators of 3d metals it missed by 0.7 eV on average.", "Coordinates of k are in the reciprocal axes of the conventional cell.", "The remaining notes are on the crystal's structure and ground state.", "With spin–orbit coupling a gap in r²SCAN is usually too narrow, so it needn't be nearer the real one than the gap without.", "The magnetic orders were compared without spin–orbit coupling, which is strong on Ir, and can change which is lowest.", "r²SCAN can choose the wrong magnetic order, or give one to a crystal that really has none."], "caution": "Some of these results are doubtful; see the notes after them.", "values": {"refractive_index_at_long_wavelengths": 1.64, "electronic_permittivity": 2.7, "refractive_index_at_589_nm": 1.81, "refractive_index_at_589_nm_by_polarisation": {"across c": 1.87, "along c": 1.69}, "birefringence_at_long_wavelengths": 0.044, "birefringence_at_589_nm": 0.203, "abbe_number": null, "onset_of_direct_absorption_at_1_per_μm_eV": 2.1, "onset_above_band_gap_eV": 0.04, "onset_of_direct_absorption_at_10_per_μm_eV": 4.24, "direct_absorption_at_589_nm_per_μm": 2.1, "efficiency_of_an_ideal_solar_cell_0.5_μm_thick_by_direct_absorption_percent": 7.4}, "structure": {"cell": {"a": 6.486, "c": 9.062}, "sites": [["K", "2c", "1/3", "2/3", 0.25], ["Tl", "2b", 0, 0, 0], ["Ir", "2d", "2/3", "1/3", 0.25], ["F", "12i", 0.0819, 0.4162, 0.6319]], "relaxed_in": "r²SCAN", "starting_structure": "a calculated one from the Alexandria database"}, "ground_state": {"method": "r²SCAN", "program": "dft", "energy_above_hull_meV_per_atom": 44, "magnetic_order": "antiferromagnetic", "kind_of_order_is_decided_in_this_method": false}, "notes_on_the_results": {"notes": ["Every transition is moved up by 1.53 eV, which makes the least direct gap 2.10 eV, as in HSE06. The band gap in HSE06 is 2.06 eV, and without phonons nothing is absorbed between the two.", "The transition across r²SCAN's least direct gap, at a point near k = (0.54, −0.24, 0.22), is forbidden or nearly so: its Kane energy 2|p|²/m is under 0.01 eV. No transition at that point up to 3.0 eV higher has a mean Kane energy of 1 eV.", "Some polarisation reaches 1 per μm at 2.10 eV, and at 2.41 eV all of them do, a spread of 0.30 eV. By axis, it is first reached at 2.10 eV across c and 2.37 eV along c. In between, the strongest absorption falls back to 0.00 per μm, at 2.31 eV.", "Up to 9 eV, the mean ε₂, smoothed by 0.1 eV, has peaks of 0.23 at 3.2 eV, 0.63 at 4.3 eV, 1.7 at 6.2 eV and 2.2 at 7.0 eV.", "Light of 589 nm lies above the direct gap, so the index there is the real part of a complex one, which we haven't tested and which can change fast with the wavelength. The mean index doesn't rise from 656 nm to 486, where it is 1.69 and 1.60, so it has no Abbe number.", "Sunlight (AM1.5G) offers 13.3 mA/cm² above the band gap of 2.06 eV, of which a film 500 nm thick on a mirror, with no reflection at its front, absorbs 4.6. With only the radiative loss of a perfect absorber with that gap, a film's efficiency would be 7.4%. That is as uncertain as the absorption near the edge.", "The shift exceeds the gap that it corrects, so the strength of the absorption near the edge is uncertain. Where that absorption is strong, the index is uncertain too, even at long wavelengths. In a magnet one shift for all transitions is crude, and those within an ion's own shell, which colour many such crystals, are missing. Its magnetic order, with its orbitals, has less symmetry than the given structure, and so adds to any difference between polarisations. Domains, or warmth, would average that part out. With Tl, spin–orbit coupling could lower the edge by anything from almost nothing to about 1.2 eV, and no value from this spectrum is corrected for that. If p, d or f levels of Tl and Ir form a band edge, spin–orbit coupling mixes them, which can brighten a weak or forbidden transition, though not one that parity forbids, and can shrink the spread between polarisations.", "The order of its spins splits polarisations that the given structure makes alike, so the spread of the onsets is unsure, and the birefringence may owe something to that order.", "The remaining notes are on the crystal's structure and ground state.", "The magnetic order is undecided, since the lowest states are too close to rank with confidence.", "The gap depends on the order: in r²SCAN and on the same k-points, another state, with a net moment of 1.0 μB per formula unit, has a gap that is 0.09 eV narrower.", "A distortion to a lower symmetry strains the crystal by up to 0.7% and shifts atoms by up to 0.07 Å, which is averaged out in the structure that is given.", "Without a U, the gap in r²SCAN of a compound with moments on an open d shell can be several times too narrow."]}, "run_times": {"this_property": ["HSE06 single point with band energies (18 atoms, 32 k-points, bands at 3 k-points, spin-polarised): 2.3 min on 16 vCPUs (Intel Xeon).", "r²SCAN single point with independent-particle optics (18 atoms, 120 k-points, 157 bands, k·p interpolation between the k-points, spin-polarised): 2.5 min on 16 vCPUs (Intel Xeon).", "r²SCAN single point with independent-particle optics (18 atoms, 120 k-points, 1 k-point for the optics, 35 empty bands, spin-polarised): 5.3 min on 16 vCPUs (Intel Xeon).", "Together these used 2.7 vCPU-hours."]}}